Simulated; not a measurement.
{"formula": "Sr3MgNb2O9", "space_group": "P-3m1", "property": "refractive index and optical absorption", "method": {"name": "r²SCAN by independent particles, moved to HSE06's gap, without excitons, local fields, phonons or spin–orbit coupling", "program": "dft", "known_error": "In our tests on 54 crystals with direct gaps over 1.2 eV, it missed the refractive index measured below the gap by 3% on average, while Abbe numbers were about a quarter too high, and absorption near the edge was often only half the measured."}, "notes": ["The onsets share the error of HSE06's gap. In our tests on 35 oxides of early transition metals to which it gave over 4 eV, HSE06's gap was always wider than the measured one, mostly an edge of absorption, by 1.0 eV on average.", "Coordinates of k are in the reciprocal axes of the conventional cell.", "The remaining notes are on the crystal's structure and ground state.", "In a wide-gap oxide of Ti, V, Nb, Ta, Mo or W, the gap in r²SCAN is typically 0 to 15% below the measured edge of absorption, by our tests."], "values": {"refractive_index_at_long_wavelengths": 2.04, "electronic_permittivity": 4.18, "refractive_index_at_589_nm": 2.09, "refractive_index_at_589_nm_by_polarisation": {"across c": 2.1, "along c": 2.08}, "birefringence_at_long_wavelengths": 0.024, "birefringence_at_589_nm": 0.027, "abbe_number": 29, "onset_of_direct_absorption_at_1_per_μm_eV": 4.82, "onset_above_band_gap_eV": 0.56, "onset_of_direct_absorption_at_10_per_μm_eV": 5.09, "direct_absorption_at_589_nm_per_μm": 0, "efficiency_of_an_ideal_solar_cell_0.5_μm_thick_by_direct_absorption_percent": 0.0}, "structure": {"cell": {"a": 5.66, "c": 6.948}, "sites": [["Sr", "1a", 0, 0, 0], ["Sr", "2d", "1/3", "2/3", 0.3323], ["Mg", "1b", 0, 0, 0.5], ["Nb", "2d", "1/3", "2/3", 0.8189], ["O", "3e", 0.5, 0, 0], ["O", "6i", 0.169, 0.831, 0.6717]], "relaxed_in": "r²SCAN", "starting_structure": "a calculated one, made by putting other elements into a structure from the Materials Project or the Crystallography Open Database and relaxing it with the learned potential PET-OMat"}, "ground_state": {"method": "r²SCAN", "program": "dft", "energy_above_hull_meV_per_atom": 11, "magnetic_order": "none"}, "notes_on_the_results": {"notes": ["Every transition is moved up by 0.99 eV, which makes the least direct gap 4.50 eV, as in HSE06. The band gap in HSE06 is 4.26 eV, and without phonons nothing is absorbed between the two.", "The transition across r²SCAN's least direct gap, at a point near k = (0, 0, 0.1), is forbidden or nearly so: its Kane energy 2|p|²/m is under 0.01 eV. The first transition at that point whose mean Kane energy is 1 eV or more lies 0.48 eV higher.", "Direct absorption that is under 1 per μm, but can still matter in a thick piece, begins at the least direct gap of 4.50 eV.", "The polarisations' onsets lie close together: their spread, from where one reaches 1 per μm to where all do, is 0.03 eV.", "Up to 11 eV, the mean ε₂, smoothed, has peaks of 7.2 at 6.7 eV and 6.7 at 9.7 eV.", "The remaining notes are on the crystal's structure and ground state.", "The crystal lies 11 meV per atom above another structure of this formula, one from our own calculations in space group P-3c1."]}, "run_times": {"this_property": ["HSE06 single point with band energies (15 atoms, 36 k-points, bands at 3 k-points): 14 s on 16 vCPUs (AMD EPYC).", "r²SCAN single point with independent-particle optics, 2 runs (15 atoms, 100 k-points): 13 s (1 k-point for the optics, 51 empty bands) and 7.3 min (68 empty bands) on 4 vCPUs (AMD EPYC).", "Together these used 34 vCPU-minutes."]}}